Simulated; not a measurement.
{"formula": "Ni2Co2Te5", "space_group": "P-1", "property": "relaxed structure and formation energy", "method": {"name": "r²SCAN", "program": "dft", "known_error": "On magnetic metals in our tests, it missed measured formation enthalpies by 0.08 eV per atom and volumes by 2% on average. Its competing phases and elements may have used any of our builds. Put on one zero, their energies agreed within 0.13 meV per atom in nine of ten, but about one magnetic run in fifty ended in another state."}, "notes": ["A learned potential took the relaxation's first steps, and DFT finished it. No distortion of lower symmetry was looked for, except any that an order of spins or orbitals brings, so the crystal may be unstable against one.", "The values with spin–orbit coupling rest on a further run, with no atom moved and the spins started along c. All the others leave it out.", "The hull is built from a list of measured and predicted phases of these elements, in the same method. Most of those were relaxed by a learned potential and then loosely by DFT, which in a few left the potential's cell as it was.", "In our tests the cohesive energies of 22 transition metals missed by 0.4 eV per atom on average, and a compound carries its elements' errors in proportion.", "The states at the Fermi level are averaged over about 0.1 eV.", "A label such as Ni1 counts that element's sites, in the structure's order.", "The formation energy is relative to ferromagnetic fcc Ni, ferromagnetic fcc Co (lower in r²SCAN than its usual form) and trigonal Te.", "Our list of phases has no other structure of this formula, so none was compared.", "The relaxed crystal is itself among the listed phases, one from the Materials Project.", "r²SCAN can give a metal moments that are too large, or that the real one lacks, and can choose the wrong order.", "r²SCAN puts the magnetic metals Cr, Fe and Co too low in energy beside many of their compounds, so this crystal's energy above the hull may be too high."], "structure": {"cell": {"a": 6.673, "b": 6.667, "c": 9.548, "alpha": 77.57, "beta": 77.5, "gamma": 61.37}, "sites": [["Ni", "2i", 0.0941, 0.1066, 0.3062], ["Ni", "2i", 0.3018, 0.3144, 0.9004], ["Co", "2i", 0.1091, 0.0936, 0.8062], ["Co", "2i", 0.3122, 0.3015, 0.3983], ["Te", "2i", 0.0605, 0.7299, 0.4452], ["Te", "2i", 0.1343, 0.4704, 0.1493], ["Te", "2i", 0.266, 0.9368, 0.0535], ["Te", "2i", 0.3297, 0.6729, 0.749], ["Te", "2i", 0.4671, 0.1338, 0.647]], "relaxed_in": "r²SCAN", "before_relaxation": {"source": "a calculated one from the Materials Project", "space_group": "P-1", "cell": {"a": 6.631, "b": 6.638, "c": 9.438, "alpha": 77.85, "beta": 77.82, "gamma": 61.41}, "sites": [["Ni", "2i", 0.0939, 0.1014, 0.3068], ["Ni", "2i", 0.3046, 0.3139, 0.8971], ["Co", "2i", 0.1031, 0.0961, 0.8061], ["Co", "2i", 0.3081, 0.2999, 0.3988], ["Te", "2i", 0.0613, 0.7261, 0.446], ["Te", "2i", 0.1341, 0.4705, 0.1503], ["Te", "2i", 0.2643, 0.9374, 0.0524], ["Te", "2i", 0.335, 0.6739, 0.7482], ["Te", "2i", 0.4627, 0.1286, 0.6468]]}}, "values": {"formation_energy_eV_per_atom": -0.112, "energy_above_hull_meV_per_atom": 82, "cohesive_energy_eV_per_atom": 3.46, "band_gap_eV": 0.0, "states_at_fermi_level_per_eV_per_atom": 0.56, "unenhanced_sommerfeld_coefficient_mJ_per_K2_per_mol_of_atoms": 1.32, "density_g_per_cm3": 8.04, "volume_Å3_per_atom": 20.05, "magnetic_order": "antiferromagnetic", "kind_of_order_is_decided_in_this_method": true, "net_moment_μB_per_formula_unit": 0.0, "formation_energy_with_spin_orbit_eV_per_atom": -0.106, "band_gap_with_spin_orbit_eV": 0.0, "states_at_fermi_level_with_spin_orbit_per_eV_per_atom": 0.56, "dimensions_of_bonding": 3, "is_polar": false, "nearest_neighbours_Å": {"Co–Te": 2.56, "Ni–Te": 2.58}, "neighbours": {"Ni1": "6 Te at 2.60 to 2.67 Å and 2 Co at 2.73 and 2.78 Å [NiTe₆ octahedron, angles 82 to 97°]", "Ni2": "6 Te at 2.58 to 2.71 Å and 1 Co at 2.74 Å [NiTe₆ octahedron, angles 82 to 99°]", "Co1": "6 Te at 2.59 to 2.67 Å and 2 Ni at 2.74 and 2.78 Å [CoTe₆ octahedron, angles 81 to 99°]", "Co2": "6 Te at 2.56 to 2.69 Å and 1 Ni at 2.73 Å [CoTe₆ octahedron, angles 81 to 100°]", "Te1": "3 Co (1 at 2.61, 1 at 2.67 and 1 at 2.69 Å) and 2 Ni at 2.62 and 2.66 Å", "Te2": "3 Ni (1 at 2.60 and 2 at 2.66 Å) and 2 Co at 2.64 and 2.67 Å", "Te3": "2 Co at 2.59 and 2.65 Å and 3 Ni (1 at 2.63, 1 at 2.67 and 1 at 2.71 Å)", "Te4": "2 Co at 2.56 and 2.59 Å and 2 Ni at 2.58 and 2.60 Å", "Te5": "3 Co (1 at 2.60 and 2 at 2.64 Å) and 2 Ni at 2.67 and 2.71 Å"}, "shortest_distances_of_other_pairs_Å": {"Ni–Ni": 3.84, "Co–Co": 3.85}, "lowest_mixture_of_other_formulas": [{"formula": "Ni3Co3Te8", "space_group": "R-3m", "share_of_atoms": 0.778, "formation_energy_eV_per_atom": -0.197, "structure_is_from": "Alexandria"}, {"formula": "Ni2CoTe4", "space_group": "Imma", "share_of_atoms": 0.194, "formation_energy_eV_per_atom": -0.209, "structure_is_by_analogy": true}, {"formula": "Co", "share_of_atoms": 0.028}], "energy_above_that_mixture_meV_per_atom": 82}, "notes_on_the_results": {"notes": ["Through its 6 Te, Ni1 shares faces with 2 Co, edges with 4 Ni, and corners with 9 Co. Through its 6 Te, Ni2 shares a face with 1 Co, edges with 5 Ni, and corners with 10 Co. Through its 6 Te, Co1 shares faces with 2 Ni, edges with 4 Co, and corners with 9 Ni. Through its 6 Te, Co2 shares a face with 1 Ni, edges with 5 Co, and corners with 10 Ni."]}, "run_times": {"relaxation_and_ground_state": ["The learned potential PET-OMat, first guess at the structure, which DFT may not use (18 atoms): 10 s on 4 vCPUs (AMD EPYC).", "r²SCAN single point (18 atoms, 32 k-points, spin-polarised): 7.2 min on 16 vCPUs (AMD EPYC).", "r²SCAN single point (18 atoms, 144 k-points, spin-polarised, light settings): 4.1 min on 32 vCPUs (AMD EPYC).", "r²SCAN single point (18 atoms, 144 k-points, spin-polarised, light settings): 1.8 min on one H100 GPU.", "r²SCAN relaxation, 3 runs (spin-polarised): from 2.1 min (18 atoms, 120 k-points, 7 steps) to 3.0 min (18 atoms, 108 k-points, 7 steps) on 16 vCPUs (AMD EPYC), summing to 7.2 min.", "r²SCAN single point, 34 runs (18 atoms, light settings): from 67 s (144 k-points) to 19 min (144 k-points, spin-polarised) on 4 vCPUs, summing to 3.2 h.", "r²SCAN single point, 9 runs (spin-polarised, light settings): from 5 s to 6 s (both of those: 36 atoms, 72 k-points) on one H100 GPU, summing to 46 s.", "r²SCAN single point, 19 runs (spin-polarised): from 33 s (36 atoms, 72 k-points, light settings) to 12 min (36 atoms, 144 k-points) on 16 vCPUs, summing to 35 min.", "r²SCAN single point, with its SCF unconverged, 2 runs (18 atoms, 144 k-points, spin-polarised, light settings): 80 to 93 min each on 4 vCPUs.", "r²SCAN single point with band energies (36 atoms, 144 k-points, bands at 199 k-points, spin-polarised): 4.7 min on 16 vCPUs (AMD EPYC).", "r²SCAN single point with density of states (36 atoms, 30 k-points, 240-point k-mesh for the density of states, spin-polarised): 3.1 min on 16 vCPUs (AMD EPYC).", "r²SCAN+SOC single point with density of states (36 atoms, 30 k-points, 240-point k-mesh for the density of states): 11 min on 16 vCPUs (Intel Xeon).", "Together these used 45 vCPU-hours and 2.5 min of an H100."]}}